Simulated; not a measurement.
{"formula": "Hf2TeS6", "space_group": "C2/m", "property": "doping limits", "method": {"name": "r²SCAN+rVV10 supercells of the charged native defects, at one k-point, corrected for their size, and set against HSE06's band edges", "program": "VASP 6.6.1, with our DFT code for the band edges and the permittivity, and pydefect 0.10.1 for the correction", "known_error": "Where two crystals' limits differed by 0.75 eV or more, the one with the lower value had reached the higher measured carrier density in 26 of 26 p-type pairs, mostly against three oxides, and 36 of 47 n-type ones, and in wide gaps the limits can be too hopeful by 0.7 eV or more."}, "notes": ["A limit is the Fermi level at which the first of these native defects costs nothing, and says nothing of whether a dopant dissolves or is shallow.", "The remaining notes are on the crystal's structure and ground state.", "The gap in r²SCAN+rVV10 is typically 20 to 30% too narrow, by our tests."], "values": {"host_band_gap_eV": 1.75, "p_type_limit_above_valence_band_eV": null, "n_type_limit_below_conduction_band_eV": 0.34, "growth_for_these_limits": "the best for each doping"}, "structure": {"cell": {"a": 16.123, "b": 3.676, "c": 7.354, "beta": 102.36}, "sites": [["Hf", "4i", 0.3307, 0, 0.6625], ["Te", "2a", 0, 0, 0], ["S", "4i", 0.1673, 0, 0.0951], ["S", "4i", 0.1698, 0, 0.5785], ["S", "4i", 0.4932, 0, 0.7389]], "relaxed_in": "r²SCAN+rVV10", "starting_structure": "a calculated one from the Alexandria database"}, "ground_state": {"method": "r²SCAN+rVV10", "program": "our DFT code", "energy_above_hull_meV_per_atom": 71, "magnetic_order": "none"}, "notes_on_the_results": {"notes": ["The limits are from vacancies of Hf, Te and S; interstitial Hf, Te and S; the antisites S on Hf, Hf on S and Te on Hf. Net charges are in brackets, with any spin. With its electrons paired, each is taken at its usual charges, or, if it has none, at growing charges of both signs, up to one that is too great for it, and beyond 4 only as far as its ions' full charges lead. Unpaired electrons are tried where one of those states has a level for them. A listed state needn't be the defect's stable one anywhere in the gap, and at a high charge may include carriers that the host traps beside it. The supercell has 54 atoms, and its images lie 11.0 Å apart. There, at one mean-value k-point, away from Γ, VASP relaxed 79 defect structures with PBEsol, and then, with r²SCAN+rVV10, each defect's best at each charge that it held. A relaxation stops, often at its first step in the second functional, once it is predicted to gain under 4 meV more in the first or 8 meV in the second, and that gain is counted. One that runs out of steps may have up to 50 meV left. The size correction (after Kumagai and Oba) uses a static permittivity of 5 to 137 by axis.", "Aligned by the mean electrostatic potential, HSE06's valence-band top lies 0.18 eV below r²SCAN+rVV10's, and its conduction-band bottom 0.21 eV above r²SCAN+rVV10's, whose gap is 1.36 eV with the supercell's settings. These values leave out spin–orbit coupling, which hardly changes the ground state's gap. The chemical potentials are bounded by the crystal's competing phases, calculated in our DFT code with r²SCAN+rVV10 at 0 K. Any lower form of its own formula is ignored. These energies put the crystal 71 meV per atom above its competing phases of other formulas, so it is taken as level with them, which narrows the chemical potentials' range or fixes them. No growth is in equilibrium with so unstable a crystal. Its own atoms' chemical potentials are on average 0.07 eV higher than those that are used, and one element's may be many times that, which could shift a limit either way.", "p-type limit: not settled, since the whole cell rearranged around one form of Hf on S (6+), which might pin first. The structures that did settle put it at 0.81 eV or more, counted from the valence-band top into the gap. With the Fermi level at that value, interstitial Hf (4+) costs nothing. This is with chemical potentials, counted from the elements at 0 K, of −5.57 eV for Hf, 0.00 eV for Te and 0.00 eV for S, in equilibrium with elemental S, elemental Te and solid HfS₃ from the Materials Project.", "In that growth, with the Fermi level at the valence-band top, the formation energies, in the order in which the donors would pin it, are −3.25 eV for interstitial Hf (4+), −2.86 eV for interstitial Te (4+), −2.73 eV for Hf on S (5+, spin 1/2), −1.19 eV for interstitial Te (3+, spin 1/2), −1.46 eV for Hf on S (4+), −0.68 eV for interstitial Hf (3+, spin 1/2), −1.21 eV for Hf on S (6+), 0.21 eV for the S vacancy (2+), 0.32 eV for Te on Hf (+, spin 1/2), 1.89 eV for Hf on S (3+, spin 1/2), 0.99 eV for the S vacancy (+, spin 1/2), 2.82 eV for Hf on S (2+) and 4.04 eV for Hf on S (+, spin 1/2). Where a defect costs more at a greater charge, by these energies it never takes that charge with the Fermi level in the gap. Interstitial Hf (4+) has 6 S at 2.51 to 2.56 Å.", "n-type limit: 0.34 eV, counted from the conduction-band bottom into the gap. With the Fermi level there, the Te vacancy (4−) costs nothing. This is with chemical potentials, counted from the elements at 0 K, of −5.11 eV for Hf, 0.00 eV for Te and −0.15 eV for S, in equilibrium with elemental Te, solid HfS₃ from the Materials Project and solid HfS₂ from the Materials Project.", "In that growth, with the Fermi level at the conduction-band bottom, the formation energies, in the order in which the acceptors would pin it, are −1.37 eV for the Te vacancy (4−), −0.78 eV for the Hf vacancy (4−), −0.15 eV for the Te vacancy (3−, spin 1/2), 0.35 eV for the Hf vacancy (3−, spin 1/2), 0.53 eV for interstitial S (2−), 0.53 eV for the S vacancy (2−), 0.80 eV for S on Hf (2−), 1.11 eV for the Te vacancy (2−, spin 1), 0.88 eV for the S vacancy (−, spin 1/2), 3.61 eV for Hf on S (3−, spin 1/2), 1.45 eV for S on Hf (−, spin 1/2), 1.48 eV for the Te vacancy (−, spin 1/2), 1.53 eV for interstitial S (−, spin 1/2), 4.24 eV for Hf on S (2−, spin 1) and 4.72 eV for Hf on S (−, spin 3/2). For a lower form of Hf on S (2−, spin 1) and Hf on S (4−) there is only a rough estimate from PBEsol, by which each would pin the Fermi level later. Around the Te vacancy (4−), its 6 nearest S (at first 2.64 Å away) move about 0.05 Å outwards.", "Interstitial Te (6+), interstitial Te (5+), S on Hf (2+), S on Hf (+) and Te on Hf (2+) are left out, since each doesn't hold that charge here, and takes electrons from the valence band or from distant atoms. S on Hf (4−) and S on Hf (3−) are left out, since each doesn't hold that charge here, and gives electrons to the conduction band or to distant atoms. Whether a defect holds a charge was tested only in PBEsol or r²SCAN, so a state that is left out might be held with the Fermi level between r²SCAN's band edge and HSE06's. A hole or an electron in a wide orbital that is made of a band's own states is taken to move with that band's edge from r²SCAN to HSE06. The formation energies above include that change, which is 0.21 eV for interstitial Hf (3+, spin 1/2), 0.18 eV for Te on Hf (+, spin 1/2), 0.43 eV for Hf on S (2−, spin 1), 0.21 eV for Hf on S (−, spin 3/2) and 0.64 eV for Hf on S (3−, spin 1/2)."]}, "run_times": {"this_property": ["Our DFT code, r²SCAN single point, 2 runs (9 atoms): 9 s (36 k-points) and 13 s (200 k-points) on 4 vCPUs (AMD EPYC).", "Our DFT code, r²SCAN single point with band energies, 3 runs (9 atoms, 36 k-points): from 11 s (bands at 25 k-points) to 22 s (bands at 110 k-points) on 4 vCPUs (AMD EPYC), summing to 48 s.", "Our DFT code, HSE06 single point with band energies (9 atoms, 80 k-points, bands at 4 k-points): 97 s on 16 vCPUs (AMD EPYC).", "Our DFT code, r²SCAN single point with band energies (9 atoms, 96 k-points, bands at 4 k-points): 18 s on 4 vCPUs (Intel Xeon).", "Our DFT code, r²SCAN DFPT Γ-point phonons, permittivity and Born charges with their ground state (9 atoms, 80 k-points, further k-points of its own for the field's response): 38 s on 16 vCPUs (AMD EPYC).", "Our DFT code, r²SCAN DFPT Γ-point phonons with their ground state (9 atoms, 288 k-points): 74 s on 16 vCPUs (Intel Xeon).", "pydefect, finite-size charge corrections, 110 runs: 2 to 5 s each on 4 vCPUs, summing to 6.3 min.", "Its runs, timed or not, include those on the perfect crystal, and any on an element, but not those behind its hull of competing phases."]}}